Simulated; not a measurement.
{"formula": "Zr3Fe2Pd2As4", "space_group": "Pm", "property": "Bader charges", "method": {"name": "r²SCAN, with Bader's analysis of the density", "program": "our DFT code", "known_error": "In our tests on over 100 crystals, our DFT code's and VASP's mean charges of an element differed by 0.01 e in the median, and by about 0.3 e at most, in perchlorates, where our DFT code's match a calculation with all the electrons."}, "notes": ["Sites are numbered by element in the order of the structure's list, and are given only where an element's atoms differ by 0.05 e or more.", "A Bader charge is not an oxidation state: in a salt it's usually smaller, and in an alloy it also counts how the atoms share the space.", "Our own script averages the atoms' charges, and gives any maximum of the density on a bond between two like atoms of a non-metal or metalloid to those atoms.", "Electrons between the atoms, as in an electride, count as an atom's unless the density has a maximum there.", "The remaining notes are on the crystal's structure and ground state.", "r²SCAN puts the magnetic metals Cr, Fe and Co too low in energy beside many of their compounds, so one that has been made can seem unstable, most of all where that element is among its competing phases.", "r²SCAN can give a metal moments that are too large, or that the real one lacks, and can choose the wrong order."], "structure": {"cell": {"a": 6.613, "b": 3.852, "c": 7.606, "beta": 88.63}, "sites": [["Zr", "1a", 0, 0, 0], ["Zr", "1a", 0.4942, 0, 0.8612], ["Zr", "1b", 0.5802, 0.5, 0.4962], ["Fe", "1a", 0.434, 0, 0.2178], ["Fe", "1b", 0.6535, 0.5, 0.1335], ["Pd", "1a", 0.8982, 0, 0.6165], ["Pd", "1b", 0.1971, 0.5, 0.7398], ["As", "1a", 0.2865, 0, 0.5281], ["As", "1a", 0.8013, 0, 0.3017], ["As", "1b", 0.2772, 0.5, 0.0788], ["As", "1b", 0.7866, 0.5, 0.8216]], "relaxed_in": "r²SCAN", "starting_structure": "a calculated one from the Open Quantum Materials Database"}, "values": {"mean_charges_e": {"Zr": 1.61, "Fe": 0.12, "Pd": -0.5, "As": -1.02}, "charges_of_unlike_sites_e": {"Zr1": 1.62, "Zr2": 1.58, "Zr3": 1.65, "Fe1": 0.16, "Fe2": 0.09, "Pd1": -0.41, "Pd2": -0.59, "As1": -0.87, "As2": -0.93, "As3": -1.07, "As4": -1.21}, "mean_basin_volumes_Å3": {"Zr": 14.0, "Fe": 12.9, "Pd": 18.8, "As": 22.1}}, "ground_state": {"method": "r²SCAN", "program": "our DFT code", "energy_above_hull_meV_per_atom": 59, "magnetic_order": "ferromagnetic"}, "run_times": {"this_property": ["Our DFT code, r²SCAN single point with Bader charges (11 atoms, 448 k-points, spin-polarised): 2.3 min on 16 vCPUs (AMD EPYC)."]}}